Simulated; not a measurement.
{"formula": "BaCu6Ge2S8", "space_group": "Pbcm", "property": "point defect", "of": {"defect": "Ba vacancy"}, "method": {"name": "r²SCAN supercell at one k-point, searched from several starting structures in PBEsol, corrected for its size, and set against HSE06's band edges", "program": "VASP 6.6.1, with our DFT code for the band edges and the permittivity, and pydefect 0.10.1 for the correction"}, "notes": ["Charges from +2 to −2 were calculated, in a supercell of 136 atoms whose images lie 12.2 Å apart. There, at one mean-value k-point, away from Γ, VASP relaxed 25 defect structures with PBEsol, and then, with r²SCAN, the best at each charge that the defect held. A relaxation stops, often at its first step in the second functional, once it is predicted to gain under 4 meV more in the first or 8 meV in the second, and that gain is counted. One that runs out of steps may have up to 50 meV left. The size correction (after Kumagai and Oba) uses a static permittivity of 11.2 to 12.6 by axis.", "At a charge of 0 or above, the vacancy's holes can bond the anions around it in many ways. So further starting structures brought those anions together, or moved one towards the empty site. The most promising new structures, if any, were also relaxed in r²SCAN, and count where it finds them clearly lower. A still lower one isn't ruled out.", "The remaining notes are on the crystal's structure and ground state.", "r²SCAN puts Cu's and Ag's filled d levels too high, so such a compound's gap is typically 0.6 to 1.1 eV too narrow, and can close."], "caution": "Some of these results are doubtful; see the notes after them.", "structure": {"cell": {"a": 6.109, "b": 11.979, "c": 17.485}, "sites": [["Ba", "4d", 0.0693, 0.2281, 0.25], ["Cu", "8e", 0.0517, 0.0042, 0.6285], ["Cu", "8e", 0.4424, 0.5926, 0.5469], ["Cu", "8e", 0.4924, 0.2059, 0.1247], ["Ge", "4c", 0.0082, 0.25, 0], ["Ge", "4d", 0.4566, 0.9573, 0.25], ["S", "4d", 0.1903, 0.4962, 0.25], ["S", "4d", 0.4219, 0.7716, 0.25], ["S", "8e", 0.2251, 0.63, 0.0556], ["S", "8e", 0.2285, 0.1656, 0.584], ["S", "8e", 0.3128, 0.0269, 0.1404]], "relaxed_in": "r²SCAN", "starting_structure": "a calculated one from the Materials Project"}, "values": {"host_band_gap_eV": 2.09, "stable_charges": [-1, -2], "further_charges_may_be_stable": true, "transition_levels": [{"charges": "-1/-2", "above_valence_band_eV": null, "below_conduction_band_eV": null}], "formation_energy_with_fermi_level_at_valence_band_top_eV": {"-1": null, "-2": 2.83}, "formation_energy_with_fermi_level_in_mid_gap_eV": 0.74, "growth_for_these_energies": {"favours_the_defect": "most", "chemical_potentials_from_elements_at_0_K_eV": {"Ba": -4.32}, "in_equilibrium_with": ["the phases into which the crystal would decompose, in its place", "elemental Cu", "solid Cu₃GeS₄ from Alexandria", "solid BaCu₂GeS₄ from the Materials Project"]}}, "ground_state": {"method": "r²SCAN", "program": "our DFT code", "energy_above_hull_meV_per_atom": 24, "magnetic_order": "none"}, "notes_on_the_results": {"notes": ["Aligned by the mean electrostatic potential, HSE06's valence-band top lies 0.71 eV below r²SCAN's, and its conduction-band bottom 0.17 eV above r²SCAN's, whose gap is 1.21 eV with the supercell's settings. Unless it is said below, a deep level stays put while those edges move, so its depth changes by that edge's shift.", "The level (−1/−2) isn't settled: at a charge of −1, no state was found that holds its hole, but with a calculated band mass of 0.91 free-electron masses that would be bound too tightly for a hydrogen-like model. It isn't known whether the defect can turn positive.", "At a charge of −2, its 8 nearest S (at first 3.05 to 3.42 Å away) move by up to 0.1 Å outwards and 0.2 Å inwards, and its 4 nearest Cu (at first 3.40 to 3.58 Å away) move about 0.15 Å inwards.", "These energies put the crystal 24 meV per atom above its competing phases of other formulas, which is within the functional's error, so it is taken as level with them, which narrows the chemical potentials' range or fixes them.", "These further numbers aren't settled. With a calculated band mass of 0.91 free-electron masses, a hydrogen-like model would bind the hole at a charge of −1 by roughly 0.36 eV, though it doesn't hold for so tight an orbit.", "Whether a charge more positive than −1 is stable isn't known, since that turns on an energy that this method can't give.", "These numbers aren't settled, and are only for information. With the Fermi level at the valence-band top, the formation energy came out at 2.49 eV or less at a charge of 0 and 2.58 eV or less at −1. A bound isn't a run's energy, but that of the next charge with a weakly bound carrier added.", "With the Fermi level less than 0.67 eV below the conduction-band bottom its energy is below zero, so it would form until it had pushed the Fermi level back."], "on_the_method": {"known_error": "This sort of defect wasn't checked systematically, but donors' levels deeper than 0.1 eV were 0.4 eV from measured ones on average, and anion vacancies' 0.6 eV; formation energies were 0.5 eV off for Schottky and Frenkel pairs, nearly all in halides, and a like calculation of neutral oxygen vacancies was 0.8 eV off."}}, "run_times": {"this_property": ["Our DFT code, r²SCAN single point (68 atoms, 8 k-points): 21 s on 16 vCPUs (AMD EPYC).", "Our DFT code, HSE06 single point with band energies (68 atoms, 4 k-points, bands at 3 k-points): 11 min on 32 vCPUs (AMD EPYC).", "Our DFT code, r²SCAN single point with band energies (68 atoms, 20 k-points, bands at 4 k-points): 33 s on 16 vCPUs (AMD EPYC).", "Our DFT code, r²SCAN DFPT Γ-point phonons, permittivity and Born charges with their ground state (68 atoms, 24 k-points, further k-points of its own for the field's response): 22 min on 16 vCPUs (AMD EPYC).", "pydefect, finite-size charge corrections, 10 runs: 2 to 3 s each on 4 vCPUs (Intel Xeon), summing to 21 s.", "Its runs, timed or not, include those on the perfect crystal, and any on an element, but not those behind its hull of competing phases."]}}